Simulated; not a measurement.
{"formula": "PdCu4Ag", "space_group": "F-43m", "property": "plasma frequency and Fermi velocity", "method": {"name": "r²SCAN", "program": "The DFT code and BoltzTraP2 26.3.1", "known_error": "In our tests on 28 metals, its plasma frequencies missed the measured ones by 13% in the median and were mostly too high, most of all in the magnets Fe and FeSn, at 1.7 and 2.6 times the measured."}, "notes": ["BoltzTraP2 interpolated the bands from 220 irreducible k-points. The sums over the Fermi surface are at 300 K, without spin–orbit coupling. The plasma frequency is Drude's, unscreened. All electrons are taken to have one mean free path λ, which isn't calculated. Correlations that make electrons heavier are left out."], "values": {"plasma_frequency_eV": 6.17, "rms_fermi_velocity_1e5_m_per_s": 6.43, "resistivity_times_mean_free_path_1e-16_ohm_m2": 9.95}, "structure": {"cell": {"a": 6.796}, "sites": [["Pd", "4a", 0, 0, 0], ["Cu", "16e", 0.6251, 0.6251, 0.6251], ["Ag", "4c", 0.25, 0.25, 0.25]], "relaxed_in": "r²SCAN", "starting_structure": "a calculated one from the Alexandria database"}, "ground_state": {"method": "r²SCAN", "program": "dft", "energy_above_hull_meV_per_atom": 74, "magnetic_order": "none"}, "notes_on_the_results": {"notes": ["On their own k-mesh, these sums have 0.46 states per eV and atom at the Fermi level."]}, "run_times": {"this_property": ["r²SCAN single point with band energies, 5 runs (6 atoms, 8×8×8 k-mesh): from 9 s (bands at 104 k-points) to 37 s (bands at 320 k-points) on 4 vCPUs, summing to 1.8 min.", "BoltzTraP2, band interpolation and Boltzmann transport, 3 runs (6 atoms, 3 bands): from 7 s (45 irreducible k-points) to 9 s (220 irreducible k-points) on 4 vCPUs (AMD EPYC), summing to 23 s.", "Together these used 8.7 vCPU-minutes."]}}